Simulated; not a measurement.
{"formula": "CaO2", "space_group": "C2/c", "property": "point defect", "of": {"defect": "C on O's site"}, "method": {"name": "r²SCAN supercell at one k-point, searched from several starting structures in PBEsol, corrected for its size, and set against HSE06's band edges", "program": "VASP 6.6.1, with our DFT code for the band edges and the permittivity, and pydefect 0.10.1 for the correction", "known_error": "Twenty-four acceptors' levels were 0.26 eV from measured ones on average, and mostly too deep; formation energies were 0.5 eV off for Schottky and Frenkel pairs, nearly all in halides, and a like calculation of neutral oxygen vacancies was 0.8 eV off."}, "notes": ["Charges from +2 to −2 were calculated, in a supercell of 72 atoms whose images lie 10.4 Å apart. There, at one mean-value k-point, away from Γ, VASP relaxed 17 defect structures with PBEsol, and then, with r²SCAN, the best at each charge that the defect held. A relaxation stops, often at its first step in the second functional, once it is predicted to gain under 4 meV more in the first or 8 meV in the second, and that gain is counted. One that runs out of steps may have up to 50 meV left. The size correction (after Kumagai and Oba) uses a static permittivity of 8.0 to 10.2 by axis.", "The remaining notes are on the crystal's structure and ground state.", "The gap in r²SCAN is typically 20 to 30% too narrow, by our tests."], "caution": "Some of these results are doubtful; see the notes after them.", "values": {"host_band_gap_eV": 5.3, "stable_charges": [2, 0], "further_charges_may_be_stable": true, "transition_levels": [{"charges": "+2/0", "above_valence_band_eV": 1.59, "below_conduction_band_eV": 3.72}], "formation_energy_with_fermi_level_at_valence_band_top_eV": {"+2": 3.22, "+1": 5.13, "0": 6.4}, "formation_energy_with_fermi_level_in_mid_gap_eV": 6.4, "growth_for_these_energies": {"chemical_potentials_from_elements_at_0_K_eV": {"C": -5.64, "O": -0.04}, "in_equilibrium_with": ["solid CaO from the Materials Project", "solid CaCO₃ from the Materials Project"]}}, "structure": {"cell": {"a": 7.085, "b": 3.557, "c": 6.691, "beta": 118.87}, "sites": [["Ca", "4e", 0, 0.1578, 0.25], ["O", "8f", 0.1662, 0.3433, 0.0197]], "relaxed_in": "r²SCAN", "starting_structure": "a calculated one from the Open Quantum Materials Database"}, "ground_state": {"method": "r²SCAN", "program": "our DFT code", "energy_above_hull_meV_per_atom": 0, "magnetic_order": "none"}, "notes_on_the_results": {"notes": ["Aligned by the mean electrostatic potential, HSE06's valence-band top lies 0.83 eV below r²SCAN's, and its conduction-band bottom 0.81 eV above r²SCAN's, whose gap is 3.67 eV with the supercell's settings. Unless it is said below, a deep level stays put while those edges move, so its depth changes by that edge's shift.", "The level (+2/0) takes more than one electron at once (negative U), and there the charge +1 lies 0.32 eV higher.", "At a charge of −2, it has 2 O at 1.31 Å, where O had 1 O at 1.49 Å, and lies 0.4 Å off the site, and one O atom has moved 2.0 Å towards the defect's site. At a charge of 0, it has 2 O at 1.31 Å, where O had 1 O at 1.49 Å, and lies 0.4 Å off the site, and one O atom has moved 1.7 Å towards the defect's site. At a charge of +2, it has 3 O at 1.25 to 1.36 Å, where O had 1 O at 1.49 Å, and lies 0.5 Å off the site, and 2 O atoms have moved 1.5 Å towards the defect's site.", "By these energies the crystal can't form from O₂ at 1000 K and 1 bar (−1.10 eV for O), so the growth that needs the least of that gas is taken, whether or not it is the best.", "The following capture's numbers are only for information, and aren't settled, since the energy of one of its two charges isn't. At a charge of −1 the defect can capture an electron from the conduction-band bottom, which frees 2.80 eV. The atoms then move, by 7.5 amu^½ Å in mass-weighted distance, and give 1.88 eV to phonons, so the emission peaks at 0.93 eV. Of that relaxation, 0.46 eV is the correction for the cell's size, mostly for the ions' polarisation beyond it. The motion and its forces are only those within the cell. By the forces that set off that motion, the phonons' mean energy is 55 meV, and so the Huang–Rhys factor is 34. That makes the band 0.75 eV wide at half its height in the cold, and 0.85 eV at 300 K. The two states' parabolas cross 0.11 eV up, which is the classical barrier to capture without light. Any error in HSE06's gap passes into these energies. This capture is at the level (−1/−2), 2.50 eV above the valence-band top and 2.80 eV below the conduction-band bottom. That isn't among the levels above, since the state at a charge of −1 misses being stable by 0.16 eV where it comes nearest. In that state, with one unpaired electron and 91% of the atoms' spin on two O, it has 2 O at 1.31 Å, where O had 1 O at 1.49 Å, and lies 0.5 Å off the site, and one O atom has moved 1.8 Å towards the defect's site.", "At a charge of −2, but for the move of the conduction-band bottom to HSE06's, electrons are bound hardly more deeply than in the perfect crystal, if at all, and may lie on the host. So that charge isn't counted. Whether a charge more negative than 0 is stable isn't known, since that turns on an energy that this method can't give.", "These numbers aren't settled, and are only for information. With the Fermi level at the valence-band top, the formation energy came out at 9.21 eV at a charge of −1 and 11.71 eV at −2. Counted from the valence-band top, the runs put the level (0/−2) at 2.66 eV.", "Only the nearest neighbours are listed, so longer bonds may be left out. HSE06 often makes so wide a gap too narrow, by a few tenths of an eV or, in the widest, by over 2 eV, so levels may lie further from one edge or both than is given, and one just inside the true gap may be missed. The edges' error also passes into the formation energies of charged states, and of those with a shallow or localised carrier."]}, "run_times": {"this_property": ["Our DFT code, r²SCAN single point (6 atoms, 144 k-points): 5 s on 4 vCPUs (AMD EPYC).", "Our DFT code, HSE06 single point with band energies (6 atoms, 81 k-points, bands at 5 k-points): 21 s on 16 vCPUs (AMD EPYC).", "Our DFT code, r²SCAN single point with band energies (6 atoms, 256 k-points, bands at 4 k-points): 7 s on 4 vCPUs (AMD EPYC).", "Our DFT code, r²SCAN DFPT Γ-point phonons, permittivity and Born charges with their ground state (6 atoms, 144 k-points, further k-points of its own for the field's response): 11 s on 16 vCPUs (AMD EPYC).", "pydefect, finite-size charge corrections, 31 runs: 2 to 6 s each on 4 vCPUs (AMD EPYC), summing to 1.8 min.", "Its runs, timed or not, include those on the perfect crystal, and any on an element, but not those behind its hull of competing phases."]}}